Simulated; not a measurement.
{"formula": "C4H3KN2O4", "space_group": "C2/c", "property": "refractive index and optical absorption", "method": {"name": "r²SCAN+rVV10 by independent particles, moved to HSE06's gap, without excitons, local fields, phonons or spin–orbit coupling", "program": "dft", "known_error": "In our tests on 54 crystals with direct gaps over 1.2 eV, it missed the refractive index measured below the gap by 3% on average, while Abbe numbers were about a quarter too high, and absorption near the edge was often only half the measured."}, "notes": ["Local fields, which are strong in a molecule or a molecular ion, would lower the index most along its bonds, and can halve the birefringence, though they hardly changed a carbonate's.", "The remaining notes are on the crystal's structure and ground state.", "The gap in r²SCAN+rVV10 is typically 20 to 30% too narrow, by our tests."], "values": {"refractive_index_at_long_wavelengths": 1.73, "electronic_permittivity": 3.0, "refractive_index_at_589_nm": 1.78, "refractive_index_at_589_nm_by_polarisation": {"at 33° from c": 1.48, "at 23° from a": 1.87, "along b": 1.96}, "birefringence_at_long_wavelengths": 0.409, "birefringence_at_589_nm": 0.483, "abbe_number": 19, "onset_of_direct_absorption_at_1_per_μm_eV": 4.13, "onset_above_band_gap_eV": 0.04, "onset_of_direct_absorption_at_10_per_μm_eV": 4.17, "direct_absorption_at_589_nm_per_μm": 0, "efficiency_of_an_ideal_solar_cell_0.5_μm_thick_by_direct_absorption_percent": 0.0}, "structure": {"cell": {"a": 8.48, "b": 13.359, "c": 11.119, "beta": 99.58}, "sites": [["K", "8f", 0.1378, 0.0931, 0.4389], ["C", "8f", 0.1326, 0.2795, 0.8717], ["C", "8f", 0.1698, 0.1747, 0.8637], ["C", "8f", 0.1891, 0.3494, 0.1964], ["C", "8f", 0.2175, 0.3648, 0.8424], ["O", "8f", 0.0912, 0.1084, 0.904], ["O", "8f", 0.1101, 0.2686, 0.5484], ["O", "8f", 0.1299, 0.4469, 0.872], ["O", "8f", 0.1593, 0.1211, 0.1985], ["N", "8f", 0.0008, 0.3174, 0.9154], ["N", "8f", -0.0062, 0.4146, 0.9156], ["H", "8f", 0.0843, 0.3057, 0.1567], ["H", "8f", 0.163, 0.4291, 0.1887], ["H", "8f", 0.2162, 0.3275, 0.2924]], "relaxed_in": "r²SCAN+rVV10", "starting_structure": "a measured one from the Crystallography Open Database"}, "ground_state": {"method": "r²SCAN+rVV10", "program": "dft", "energy_above_hull_meV_per_atom": 446, "magnetic_order": "none"}, "notes_on_the_results": {"notes": ["Every transition is moved up by 0.86 eV, which makes the least direct gap 4.12 eV, as in HSE06. The band gap in HSE06 is 4.08 eV, and without phonons nothing is absorbed between the two.", "The transition across r²SCAN+rVV10's least direct gap, at Γ, is forbidden or nearly so: its Kane energy 2|p|²/m is under 0.01 eV. The first transition at that point whose mean Kane energy is 1 eV or more lies 0.18 eV higher. But absorption is strong just above that gap, so the transition across the least direct gap doesn't describe the edge.", "Some polarisation reaches 1 per μm at 4.12 eV, and at 4.23 eV all of them do, a spread of 0.11 eV.", "Up to 11 eV, the mean ε₂, smoothed, has 6 peaks, of which the lowest in energy and the most prominent are 4.7 at 4.4 eV, 3.4 at 5.4 eV, 2.5 at 6.2 eV and 1.5 at 7.5 eV.", "The onsets share the error of HSE06's gap. In our tests on crystals other than halides to which it gave 4 to 6 eV, HSE06 missed 14 measured band gaps by 0.4 eV on average, nearly always too narrow, and 28 edges of absorption by as much, either way."]}, "run_times": {"this_property": ["HSE06 single point with band energies (56 atoms, 12 k-points, bands at 2 k-points): 5.5 min on 16 vCPUs (AMD EPYC).", "r²SCAN+rVV10 single point with independent-particle optics, 2 runs (56 atoms, 30 k-points): 40 s (1 k-point for the optics, 81 empty bands) and 12 min (144 empty bands) on 16 vCPUs (AMD EPYC).", "Together these used 5.0 vCPU-hours."]}}